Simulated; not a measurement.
{"formula": "CuPd5Se8", "space_group": "F-43m", "property": "relaxed structure and formation energy", "method": {"name": "r²SCAN", "program": "dft", "known_error": "On compounds other than oxides and halides in our tests, it missed measured formation enthalpies by 0.06 eV per atom and volumes by 1.6% on average. Its competing phases and elements may have used any of our builds. Put on one zero, their energies agreed within 0.13 meV per atom in nine of ten, but about one magnetic run in fifty ended in another state."}, "notes": ["A learned potential took the relaxation's first steps, and DFT finished it. No distortion of lower symmetry was looked for, except any that an order of spins or orbitals brings, so the crystal may be unstable against one.", "The hull is built from a list of measured and predicted phases of these elements, in the same method. Most of those were relaxed by a learned potential and then loosely by DFT, which in a few left the potential's cell as it was.", "In our tests the cohesive energies of 22 transition metals missed by 0.4 eV per atom on average, and a compound carries its elements' errors in proportion.", "The states at the Fermi level are averaged over about 0.1 eV.", "A label such as Pd1 counts that element's sites, in the structure's order.", "The formation energy is relative to fcc Cu, fcc Pd (ferromagnetic in r²SCAN, unlike the real metal; the moments lower that metal by about 10 meV per Pd atom) and trigonal Se.", "Our list of phases has no other structure of this formula, so none was compared."], "structure": {"cell": {"a": 10.505}, "sites": [["Cu", "4a", 0, 0, 0], ["Pd", "4c", 0.25, 0.25, 0.25], ["Pd", "16e", 0.6249, 0.6249, 0.6249], ["Se", "16e", 0.3855, 0.3855, 0.3855], ["Se", "16e", 0.8673, 0.8673, 0.8673]], "relaxed_in": "r²SCAN", "before_relaxation": {"source": "a calculated one from the Alexandria database", "space_group": "F-43m", "cell": {"a": 10.612}, "sites": [["Cu", "4a", 0, 0, 0], ["Pd", "4c", 0.25, 0.25, 0.25], ["Pd", "16e", 0.6249, 0.6249, 0.6249], ["Se", "16e", 0.3858, 0.3858, 0.3858], ["Se", "16e", 0.8667, 0.8667, 0.8667]]}}, "values": {"formation_energy_eV_per_atom": -0.315, "energy_above_hull_meV_per_atom": 21, "cohesive_energy_eV_per_atom": 3.5, "band_gap_eV": 0.0, "states_at_fermi_level_per_eV_per_atom": 0.5, "unenhanced_sommerfeld_coefficient_mJ_per_K2_per_mol_of_atoms": 1.17, "density_g_per_cm3": 7.03, "volume_Å3_per_atom": 20.7, "magnetic_order": "none", "dimensions_of_bonding": 3, "is_polar": false, "nearest_neighbours_Å": {"Cu–Se": 2.41, "Pd–Se": 2.47}, "neighbours": {"Cu": "4 Se at 2.41 Å [CuSe₄ tetrahedron]", "Pd1": "4 Se at 2.47 Å [PdSe₄ tetrahedron]", "Pd2": "6 Se (3 at 2.52 and 3 at 2.55 Å) [PdSe₆ octahedron, angles 85 to 94°]", "Se1": "4 Pd (1 at 2.47 and 3 at 2.52 Å)", "Se2": "1 Cu at 2.41 Å and 3 Pd at 2.55 Å"}, "shortest_distances_of_other_pairs_Å": {"Pd–Pd": 3.71}, "lowest_mixture_of_other_formulas": [{"formula": "PdSe", "space_group": "P4_2/m", "share_of_atoms": 0.429, "formation_energy_eV_per_atom": -0.389, "structure_is_from": "the Materials Project"}, {"formula": "PdSe2", "space_group": "Pbca", "share_of_atoms": 0.429, "formation_energy_eV_per_atom": -0.325, "structure_is_from": "the Materials Project"}, {"formula": "CuSe", "space_group": "P-3m1", "share_of_atoms": 0.143, "formation_energy_eV_per_atom": -0.203, "structure_is_from": "our own calculations"}], "energy_above_that_mixture_meV_per_atom": 21}, "notes_on_the_results": {"notes": ["Through its 4 Se, Cu shares corners with 12 Pd. Through its 4 Se, Pd1 shares corners with 12 Pd (Pd–Se–Pd 122°). Through its 6 Se, Pd2 shares edges with 6 Pd, and corners with 3 Cu and 3 Pd (Pd–Se–Pd 122°).", "The relaxed crystal is itself among the listed phases, one from Alexandria.", "No lower state came from starting with parallel or opposed spins."]}, "run_times": {"relaxation_and_ground_state": ["The learned potential PET-MAD, first guess at the structure, which DFT may not use (14 atoms): 10 s on 4 vCPUs (Intel Xeon).", "r²SCAN single point, 10 runs: from 6 s (14 atoms, 128 k-points, light settings) to 2.3 min (28 atoms, 64 k-points, spin-polarised, light settings) on 4 vCPUs, summing to 5.2 min.", "r²SCAN single point, 2 runs (28 atoms, 64 k-points, spin-polarised, light settings): 34 to 45 s each on 16 vCPUs (AMD EPYC).", "r²SCAN relaxation (14 atoms, 5×5×5 k-mesh, 4 steps): 12 s on 4 vCPUs (AMD EPYC 9R05).", "r²SCAN single point with band energies (14 atoms, 6×6×6 k-mesh, bands at 47 k-points): 19 s on 16 vCPUs (Intel Xeon).", "Together these used 49 vCPU-minutes."]}}